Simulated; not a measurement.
{"formula": "BaS3O9", "space_group": "P2_1", "property": "Bader charges", "method": {"name": "r²SCAN, with Bader's analysis of the density", "program": "our DFT code", "known_error": "In our tests on over 100 crystals, our DFT code's and VASP's mean charges of an element differed by 0.01 e in the median, and by about 0.3 e at most, in perchlorates, where our DFT code's match a calculation with all the electrons."}, "notes": ["Sites are numbered by element in the order of the structure's list, and are given only where an element's atoms differ by 0.05 e or more.", "A Bader charge is not an oxidation state: in a salt it's usually smaller, and in an alloy it also counts how the atoms share the space.", "Our own script averages the atoms' charges, and gives any maximum of the density on a bond between two like atoms of a non-metal or metalloid to those atoms.", "The remaining notes are on the crystal's structure and ground state.", "The gap in r²SCAN is typically 20 to 30% too narrow, by our tests."], "caution": "The crystal's structure or ground state is in some doubt; see the notes after the results.", "structure": {"cell": {"a": 8.088, "b": 7.867, "c": 7.592, "beta": 121.82}, "sites": [["Ba", "2a", 0.2745, 0, 0.3227], ["S", "2a", 0.1066, 0.136, 0.7299], ["S", "2a", 0.2145, 0.5145, 0.2502], ["S", "2a", 0.3748, 0.5221, 0.8743], ["O", "2a", 0.0718, 0.4971, 0.3401], ["O", "2a", 0.0903, 0.5546, 0.0325], ["O", "2a", 0.0181, 0.3013, 0.7036], ["O", "2a", 0.3081, 0.6905, 0.795], ["O", "2a", 0.166, 0.0966, 0.5864], ["O", "2a", 0.2503, 0.0945, 0.944], ["O", "2a", 0.3083, 0.3498, 0.2993], ["O", "2a", 0.3533, 0.6497, 0.3688], ["O", "2a", 0.4278, 0.4149, 0.7565]], "relaxed_in": "r²SCAN", "starting_structure": "a calculated one from the Alexandria database"}, "values": {"mean_charges_e": {"Ba": 1.78, "S": 3.5, "O": -1.36}, "charges_of_unlike_sites_e": {"S1": 3.99, "S2": 4.0, "S3": 2.5, "O1": -1.27, "O2": -1.42, "O3": -1.4, "O4": -1.24, "O5": -1.41, "O6": -1.4, "O7": -1.42, "O8": -1.42, "O9": -1.29}, "mean_basin_volumes_Å3": {"Ba": 25.7, "S": 7.4, "O": 17.1}}, "ground_state": {"method": "r²SCAN", "program": "our DFT code", "energy_above_hull_meV_per_atom": 3, "magnetic_order": "none"}, "notes_on_the_results": {"notes": ["The remaining notes are on the crystal's structure and ground state.", "The crystal's relaxation moved far from the starting structure."]}, "run_times": {"this_property": ["Our DFT code, r²SCAN single point with Bader charges (26 atoms, 90 k-points): 24 s on 16 vCPUs (AMD EPYC)."]}}